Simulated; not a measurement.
{"formula": "Y2Mg3Cu2", "space_group": "C2/m", "property": "electric field gradients and quadrupole couplings", "method": {"name": "r²SCAN", "program": "dft", "known_error": "In our tests on 74 crystals, 83 quadrupole couplings of various elements lay typically 10% from the measured ones, and within 25% four times in five, though small ones can be far off."}, "notes": ["The gradients are for atoms at rest. Vzz is the tensor's principal value of largest size. A coupling is the size of eQVzz/h, for the isotope's tabulated quadrupole moment Q (Stone, IAEA, INDC(NDS)-0833, 2021). A site's number counts its element's sites in the structure's order."], "caution": "Some of these results are doubtful; see the notes after them.", "values": {"sites": {"Y": {"Vzz_1e21_V_per_m2": -3.27, "asymmetry": 0.36}, "Mg1": {"Vzz_1e21_V_per_m2": -1.24, "asymmetry": 0.07, "isotope": "25Mg", "quadrupole_coupling_size_MHz": 5.96, "highest_NQR_line_MHz": 1.79}, "Mg2": {"Vzz_1e21_V_per_m2": -0.58, "asymmetry": 0.58, "isotope": "25Mg", "quadrupole_coupling_size_MHz": 2.8, "highest_NQR_line_MHz": 0.794}, "Cu": {"Vzz_1e21_V_per_m2": -3.31, "asymmetry": 0.09, "Vzz_axis": "at 21° to its shortest bond (to Cu)", "isotope": "63Cu", "quadrupole_coupling_size_MHz": 17.6, "highest_NQR_line_MHz": 8.82}}}, "structure": {"cell": {"a": 10.234, "b": 4.083, "c": 7.367, "beta": 96.68}, "sites": [["Y", "4i", 0.3717, 0, 0.6401], ["Mg", "2a", 0, 0, 0], ["Mg", "4i", 0.3176, 0, 0.1422], ["Cu", "4i", 0.0804, 0, 0.6407]], "relaxed_in": "r²SCAN", "starting_structure": "a calculated one from the Alexandria database"}, "ground_state": {"method": "r²SCAN", "program": "dft", "energy_above_hull_meV_per_atom": 21, "magnetic_order": "none"}, "notes_on_the_results": {"notes": ["By Löwdin's projections, Cu's d orbitals hold 9.75 electrons, and dxy + dx²−y² − (dxz + dyz)/2 − dz² is −0.02, with z along the axis of Vzz. These counts move charge from anions to cations, so they compare only between sites with like neighbours, and to about 0.03 electron. A positive imbalance makes Vzz more positive, but uneven p orbitals, which aren't counted, often outweigh it.", "At Y, Mg1 and Mg2, a coarser mesh of k-points may change the gradient by up to a quarter, or by 0.04 × 10²¹ V/m² where it is small."]}, "run_times": {"this_property": ["r²SCAN single point with electric field gradients, 2 runs (7 atoms): 19 s (1,470 k-points) and 28 s (2,916 k-points) on 16 vCPUs (AMD EPYC).", "r²SCAN single point (7 atoms, 576 k-points): 33 s on 4 vCPUs (AMD EPYC).", "Together these used 15 vCPU-minutes."]}}